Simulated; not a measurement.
{"formula": "ScTi2Al", "space_group": "Cmcm", "property": "orbital make-up of the electronic states", "method": {"name": "r²SCAN, with Löwdin's projections of the states", "program": "our DFT code", "known_error": "In our tests on 61 crystals, our DFT code and VASP agreed within 0.05 eV on a centre and 1 point on a share nine times in ten, but another choice of orbitals often changes a share by 10 to 60% of itself, and typically moves a centre by 0.1 eV, or by 0.3 for an early metal's d and 0.7 for a metal's p."}, "notes": ["Our DFT code projects the states on free atoms' orbitals, made orthogonal by Löwdin's method, and our own script averages over energy, so counts and shares are approximate.", "A shell's centre is the mean energy of the middle 80% of its filled states, over all its element's atoms, and its marks are the means around their 10% and 90% points. Its count includes its share of the bonds, so a formally empty shell has one too.", "Energies are from the Fermi level, and states are counted down to −17 eV. A shell may have gaps between its marks, so its centre is a mean and needn't be a level. Weight in a distant band can pull a mark far out, and the centre too.", "Densities of states are of both spins, and are converged to about 5%, except beside narrow peaks and in dips. Those at the Fermi level are averaged over about 0.1 eV, so beside a steep edge they take in its tail.", "The rest of the states lies in shells that aren't named, such as most elements' outer s, or in no orbital, as between the atoms. Most metals' empty p shells aren't projected on, so their neighbours' counts and shares take in part of that weight.", "The d shell of Sc is wide enough to take in part of the neighbours' states, so its weight in the filled states and at the Fermi level can be too high."], "caution": "The crystal's structure or ground state is in some doubt; see the notes after the results.", "values": {"filled_shells": {"Sc 3d": {"electrons_per_atom": 1.8, "centre_eV": -1.13, "lower_mark_eV": -3.6, "upper_mark_eV": -0.2}, "Ti 3d": {"electrons_per_atom": 2.9, "centre_eV": -1.13, "lower_mark_eV": -2.5, "upper_mark_eV": -0.3}, "Al 3p": {"electrons_per_atom": 2.6, "centre_eV": -1.95, "lower_mark_eV": -4.4, "upper_mark_eV": -0.5}}, "states_at_the_fermi_level_per_eV_per_atom": 0.76, "mean_states_per_eV_per_atom_in_ranges_from_the_fermi_level": {"−1.5 to 0 eV": 1.19, "−0.3 to 0 eV": 1.09, "0 to 0.3 eV": 0.79, "0 to 1.5 eV": 1.01}, "shares_at_the_fermi_level_percent": {"Ti 3d": 55, "Sc 3d": 23, "Al 3p": 11, "the rest": 11}, "states_at_the_fermi_level_per_eV_per_atom_of_its_element": {"Sc 3d": 0.7, "Ti 3d": 0.84, "Al 3p": 0.35}}, "structure": {"cell": {"a": 3.24, "b": 20.705, "c": 4.536}, "sites": [["Sc", "4c", 0, 0.2011, 0.25], ["Ti", "4c", 0, 0.5707, 0.25], ["Ti", "4c", 0, 0.9561, 0.25], ["Al", "4c", 0, 0.345, 0.25]], "relaxed_in": "r²SCAN", "starting_structure": "a calculated one from the Alexandria database"}, "ground_state": {"method": "r²SCAN", "program": "our DFT code", "energy_above_hull_meV_per_atom": 76, "magnetic_order": "antiferromagnetic"}, "notes_on_the_results": {"notes": ["Within 1.5 eV of the Fermi level the density of states, per eV and atom and averaged over about 0.1 eV, is highest (1.54) at −1.05 eV. It stays above half of that from −1.78 to −0.03 eV, which reaches beyond those 1.5 eV. Within 1.5 eV of the Fermi level it is lowest (0.74) at +0.05 eV.", "The remaining notes are on the crystal's structure and ground state.", "Only some starts reach its moments, and DFT often gives such a metal moments that the real one lacks, so this one's may not be real.", "In its magnetic order, a distortion strains the crystal by up to 0.2% and shifts atoms by up to 0.02 Å, which is averaged out in the structure that is given."]}, "run_times": {"this_property": ["Our DFT code, r²SCAN single point with density of states (16 atoms, 192 k-points, 1,050-point k-mesh for the density of states, spin-polarised): 60 s on 16 vCPUs (AMD EPYC)."]}}